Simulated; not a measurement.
{"series": "Knocking Hf off fluorinated monoclinic HfO₂(001), with 7.6 bridging F per nm², from atom 88", "what_changes": "the kick's angle from the normal, at one azimuth", "about": "These values are gathered from the members' own records, and the series may have further members that aren't given here. A pair of members is compared in the methods that have both. The methods disagree on it if two put it in opposite orders, each by more than any stated margin, and it's otherwise too close to tell if one is within that margin. Signs are counted likewise. A percentage is null where the mean size is within the margin. Agreement between methods doesn't show that they're right.", "quantities": [{"quantity": "the least kick that takes it off, in eV", "methods_and_checks": ["Molecular dynamics in r²SCAN in VASP, on few k-points, with each threshold found to within 3%. Where surfaces are compared, each has one site, chosen for its few bonds to the host, and beside a foreign atom if any is. It needn't be the easiest site. A group's atoms all get the same velocity, and the threshold for a recoil of just one of them could be quite different. A sample was searched again in other functionals. Three thresholds in r²SCAN were checked against electron-beam damage. A threshold's largest part is the energy to free an atom, which was checked by 24 elements' cohesive energies, without zero-point or spin–orbit terms. In r²SCAN those are a mean of 0.36 eV (6%) off, and the differences between elements 0.51 eV (25%), of which 94% have the right sign. The three thresholds meet the marks that were set beforehand, and those differences miss theirs, of 20%. Neither check has a surface of this sort, so it's unchecked."], "members": [{"member": "0°", "note": "HfF₂O leaves. Its own record lists doubts.", "r²SCAN": 16.9}, {"member": "25°", "note": "Hf₂F₂O₃ leaves. After a weaker kick it comes back while moving fast sideways, and might then bounce off. Its own record lists doubts.", "r²SCAN": 29.7, "PBEsol": 31.4, "RPBE": 26.5}, {"member": "50°", "note": "HfO₂ leaves. It probably has to squeeze past another atom. After a weaker kick it comes back while moving fast sideways, and might then bounce off. Its own record lists doubts.", "r²SCAN": 34.6}]}, {"quantity": "the frozen removal energy, in eV", "methods_and_checks": ["In VASP, on few k-points. The energy to take the kicked atoms far away with every atom frozen, theirs and the slab's, as single points on the r²SCAN structure. The slab and the free atoms are each neutral, and each the lowest that a few starting spins led to. The other methods start from r²SCAN's electronic states, and only rVV10 has long-range dispersion. Nothing relaxes, so it's more than a desorption energy. It can't be measured."], "members": [{"member": "0°", "note": "Its own record lists doubts.", "r²SCAN": 25.41, "r²SCAN+rVV10": 25.73, "PBEsol": 25.34, "RPBE": 22.88, "HSE06": 25.63}, {"member": "25°", "note": "Its own record lists doubts.", "r²SCAN": 25.41, "r²SCAN+rVV10": 25.73, "PBEsol": 25.34, "RPBE": 22.88, "HSE06": 25.63}, {"member": "50°", "note": "Its own record lists doubts.", "r²SCAN": 25.41, "r²SCAN+rVV10": 25.73, "PBEsol": 25.34, "RPBE": 22.88, "HSE06": 25.63}], "agreement": {"margin": 0.1, "all methods": {"on_each_member's_sign": {"agree": 3, "disagree": 0}, "on_each_pair's_order": {"agree": 0, "disagree": 0, "too_close_to_tell": 3}}, "r²SCAN+rVV10 against r²SCAN": {"on_each_member's_sign": {"agree": 3, "disagree": 0}, "on_each_pair's_order": {"agree": 0, "disagree": 0, "too_close_to_tell": 3}, "mean_difference": 0.32, "mean_absolute_difference_as_percent_of_the_mean_size": 1.3, "mean_absolute_difference_in_changes_between_members_as_percent_of_their_mean_size": null}, "PBEsol against r²SCAN": {"on_each_member's_sign": {"agree": 3, "disagree": 0}, "on_each_pair's_order": {"agree": 0, "disagree": 0, "too_close_to_tell": 3}, "mean_difference": -0.07, "mean_absolute_difference_as_percent_of_the_mean_size": 0.3, "mean_absolute_difference_in_changes_between_members_as_percent_of_their_mean_size": null}, "RPBE against r²SCAN": {"on_each_member's_sign": {"agree": 3, "disagree": 0}, "on_each_pair's_order": {"agree": 0, "disagree": 0, "too_close_to_tell": 3}, "mean_difference": -2.53, "mean_absolute_difference_as_percent_of_the_mean_size": 10.0, "mean_absolute_difference_in_changes_between_members_as_percent_of_their_mean_size": null}, "HSE06 against r²SCAN": {"on_each_member's_sign": {"agree": 3, "disagree": 0}, "on_each_pair's_order": {"agree": 0, "disagree": 0, "too_close_to_tell": 3}, "mean_difference": 0.22, "mean_absolute_difference_as_percent_of_the_mean_size": 0.9, "mean_absolute_difference_in_changes_between_members_as_percent_of_their_mean_size": null}}}]}